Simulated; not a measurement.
{"material": "amorphous SiO₂/largely crystalline HfO₂ with an oxide layer of 75% Sm and 25% Zr", "family": "dipole layers between amorphous silica and largely crystalline hafnia", "design": {"dopant": "Zr", "codopant": "Sm", "share": 75}, "added_cations_1e14_per_cm2": {"Sm": 5.44, "Zr": 1.81}, "method": "Learned potentials made this structure. NEP89 quenched the two films, and PET-MAD relaxed them, and then, with every mass set to 25 u, melted the middle of the stack at 5000 K, held it at 3200 K for 4.5 ps, cooled it to 1400 K in 9 ps and then to 100 K, and relaxed it. r²SCAN in our DFT code at 500 eV (PAW, Γ point, dipole correction) then relaxed it for up to 12 steps, towards 0.12 eV/Å. Atoms tagged 0 stayed where the potentials put them, and those tagged 2 moved as one body. The undoped stacks' and crystalline oxides' values were calculated beforehand in our DFT code, with the same PAW files. A threshold shift is the vacuum step of a blank, which is the same stack with a layer of HfO₂, less this stack's. The learned potential is poor for open 4f shells, so it melted Y in place of Sm, and only the DFT relaxation tells the two apart. There Sm is trivalent, with its 4f electrons held in the core, so their levels are left out of the gap.", "check_against_measurements": "This method missed its check: for six elements, differences between mean shifts were 0.32 V off, where 0.25 was allowed and predicting no change gives 0.44. That supports a large change's direction, and not its size. The other quantities are unchecked. No measured shift was compared for Sm. No measured shift was compared for Zr.", "limits": "There is no silicon channel, gate metal or fixed charge, and the layer was put at the interface by hand. The potentials have no explicit long-range electrostatics. PET-MAD's energies favour large dipoles more than r²SCAN's do, so it probably exaggerates differences between layers. The slab's free faces can set its gap. The melt's height is fixed by an assumed volume for each oxide, which the added thickness mostly repeats.", "note": "This is one small glass. Its step scatters from glass to glass by 0.6 to 1.2 V, depending on the layer, so only the mean of many is a prediction. A state's shares are as our DFT code divides it among the atoms, and another division would give other shares.", "caution": "Some of these results are doubtful; see the notes after them.", "zero_of_the_shifts": "The blank only adds HfO₂ to HfO₂, which should shift nothing, yet its vacuum step lies 0.26 ± 0.05 V from that of the stack with no layer, for an unknown cause. So the zero of these shifts is unsure by about that much, and those from the blank were mostly more negative than the measured ones.", "threshold_shift_of_all_cells_V": {"mean": -0.406, "standard_error": 0.067, "cells": 128, "mean_from_the_stack_with_no_layer": -0.142}, "r2SCAN": {"vacuum_step_hafnia_less_silica_eV": -1.874, "slab_gap_eV": 4.131, "highest_filled_state_shares": {"Si": 0.03, "O": 0.95, "Hf": 0.01, "Sm": 0.01, "Zr": 0.0}, "lowest_empty_state_shares": {"Si": 0.0, "O": 0.42, "Hf": 0.56, "Sm": 0.01, "Zr": 0.01}, "threshold_shift_V": -0.528, "largest_force_left_eV_per_angstrom": 0.11, "dopants": {"Sm": {"effective_coordination_number": 5.08, "oxygen_bond_angstrom": 2.316, "share_of_its_oxygens_on_Si": 0.38, "share_of_its_oxygens_on_Hf": 0.58}, "Zr": {"effective_coordination_number": 5.46, "oxygen_bond_angstrom": 2.09, "share_of_its_oxygens_on_Si": 0.2, "share_of_its_oxygens_on_Hf": 0.7}}, "Si_O_Si_bridges": 43, "oxygens_on_one_Si": 10, "O_O_bonds": 0}, "structure_from_the_learned_potentials": {"cell_angstrom": [10.5, 10.5, 29.0], "elements": "Si O O O O O Si Si Si O O Si O O O O Si O Si O O Si Si O O O Si O O Si O O Si Si O Si O Si O O Si Si Si O O O O O Si O O O O O O O O O Si O O O Si O Si O Si O O O Si O Hf Hf Hf O O O O O O O O O O O O Hf Hf Hf O O Hf Hf Hf O Hf Hf O Hf Hf O O O O O Hf O O O Hf Hf O Hf O O O Hf O Hf O O O O O O O O Hf O O O O O O Hf Hf Hf O Hf O O O O Sm O O Sm O Sm Zr Sm Zr Sm O O O O O O Sm O O O O", "tags": "111000101110100101011000000101000111100011001001010100101011011010010101222211222112211111121122212121211122111121112212211112222212212122211122111111111111111111111", "positions_angstrom": [[9.74, 6.327, 10.65], [9.024, 5.221, 9.693], [4.523, 10.079, 10.052], [1.648, 9.165, 5.466], [3.771, 7.743, 5.088], [7.476, 1.032, 5.729], [3.156, 5.824, 12.835], [8.667, 5.42, 8.142], [4.357, 1.495, 13.957], [2.298, 5.009, 13.97], [5.857, 3.746, 11.046], [5.131, 8.196, 5.875], [0.135, 10.36, 12.724], [7.151, 5.95, 8.022], [3.136, 3.356, 7.031], [7.004, 7.44, 12.093], [9.757, 3.975, 6.12], [9.754, 5.683, 12.137], [4.71, 3.02, 7.003], [2.384, 5.161, 11.509], [1.994, 4.494, 9.075], [0.182, 9.459, 6.082], [2.316, 7.725, 5.784], [6.136, 0.165, 7.751], [9.752, 8.157, 5.745], [8.655, 4.036, 7.308], [6.038, 0.501, 6.192], [2.244, 0.093, 11.418], [9.465, 2.635, 5.314], [2.133, 5.811, 10.028], [4.958, 1.707, 6.065], [1.26, 6.576, 5.365], [10.224, 6.617, 5.93], [3.813, 0.467, 11.237], [0.079, 1.872, 15.552], [5.37, 2.53, 10.117], [9.825, 8.148, 13.615], [5.891, 5.716, 7.033], [1.317, 1.88, 8.333], [0.708, 3.971, 6.837], [6.018, 10.392, 9.368], [5.708, 4.129, 12.652], [0.189, 0.71, 8.492], [9.818, 6.382, 7.501], [8.187, 9.754, 12.026], [0.458, 9.828, 7.658], [9.933, 0.17, 5.366], [6.437, 1.286, 10.121], [9.016, 1.282, 6.082], [6.061, 7.574, 20.315], [6.062, 6.858, 5.859], [0.012, 0.439, 10.069], [9.345, 1.273, 7.703], [4.539, 5.926, 7.925], [3.254, 6.974, 9.709], [2.402, 7.455, 7.394], [9.02, 7.761, 10.485], [9.585, 5.311, 5.192], [0.748, 0.792, 11.487], [2.893, 7.395, 12.86], [4.741, 8.423, 7.446], [4.915, 2.911, 13.415], [9.234, 9.614, 13.229], [5.104, 2.772, 8.548], [7.691, 8.479, 11.104], [5.697, 9.625, 5.369], [1.774, 3.389, 7.902], [0.739, 6.595, 10.12], [5.662, 4.224, 6.434], [1.999, 9.084, 19.252], [3.788, 7.325, 8.201], [6.923, 9.138, 9.825], [4.406, 4.549, 23.472], [7.906, 9.801, 23.49], [6.156, 1.884, 22.375], [7.906, 0.769, 22.098], [2.874, 6.846, 20.306], [8.635, 9.998, 19.546], [6.158, 8.507, 23.86], [4.407, 3.296, 21.887], [7.91, 8.55, 21.905], [4.467, 0.365, 12.752], [2.214, 4.506, 19.765], [6.154, 5.696, 23.905], [6.153, 0.45, 23.911], [3.622, 1.126, 17.492], [6.232, 1.76, 20.334], [1.753, 8.482, 17.166], [4.205, 8.172, 19.398], [5.07, 2.888, 16.79], [4.673, 6.266, 18.42], [4.406, 0.768, 22.09], [6.448, 6.329, 17.219], [0.927, 6.161, 19.767], [4.406, 9.803, 23.487], [0.906, 0.77, 22.091], [0.906, 4.55, 23.478], [8.046, 4.711, 20.048], [4.408, 8.548, 21.904], [4.4, 1.421, 19.471], [7.905, 4.548, 23.476], [3.202, 3.524, 16.269], [2.656, 0.453, 23.908], [8.185, 3.326, 18.679], [10.316, 9.19, 17.741], [4.512, 3.364, 18.723], [2.658, 7.138, 22.384], [9.653, 3.257, 23.851], [7.92, 6.186, 18.606], [6.702, 8.428, 17.876], [4.258, 4.968, 19.931], [0.323, 10.175, 19.466], [9.659, 8.509, 23.861], [7.831, 8.137, 19.578], [9.673, 7.271, 20.253], [6.4, 4.34, 16.663], [7.907, 6.024, 22.092], [9.655, 1.887, 22.379], [1.187, 6.597, 17.888], [9.658, 7.14, 22.386], [2.658, 5.697, 23.905], [0.891, 1.09, 18.219], [0.737, 3.556, 17.528], [9.817, 1.692, 20.203], [2.552, 1.809, 20.242], [2.657, 3.257, 23.843], [0.902, 3.296, 21.894], [9.657, 0.452, 23.912], [2.656, 1.886, 22.374], [7.906, 3.297, 21.89], [1.41, 10.038, 15.807], [9.656, 5.697, 23.906], [0.908, 6.021, 22.091], [4.897, 10.011, 19.293], [0.907, 8.547, 21.904], [7.841, 1.388, 19.139], [0.906, 9.804, 23.486], [6.157, 7.139, 22.384], [6.155, 3.255, 23.844], [0.904, 2.939, 19.508], [1.724, 7.387, 15.5], [6.154, 4.812, 20.41], [4.408, 6.022, 22.087], [2.656, 8.509, 23.858], [1.548, 8.692, 13.788], [4.709, 5.416, 12.792], [6.998, 6.909, 15.496], [9.235, 3.352, 16.562], [10.145, 4.605, 19.933], [8.023, 6.377, 13.643], [2.028, 1.811, 16.344], [1.602, 5.246, 16.069], [9.858, 0.101, 16.204], [0.517, 4.136, 12.992], [10.168, 4.672, 15.057], [6.124, 1.407, 17.879], [5.256, 1.217, 15.316], [8.719, 10.263, 14.618], [2.815, 1.499, 14.469], [3.786, 8.538, 17.364], [5.356, 10.052, 16.967], [0.651, 2.313, 11.898], [3.952, 2.008, 10.75], [8.611, 1.224, 17.235], [7.118, 4.453, 13.31]]}, "structure_after_r2SCAN": {"cell_angstrom": [10.5, 10.5, 29.0], "elements": "Si O O O O O Si Si Si O O Si O O O O Si O Si O O Si Si O O O Si O O Si O O Si Si O Si O Si O O Si Si Si O O O O O Si O O O O O O O O O Si O O O Si O Si O Si O O O Si O Hf Hf Hf O O O O O O O O O O O O Hf Hf Hf O O Hf Hf Hf O Hf Hf O Hf Hf O O O O O Hf O O O Hf Hf O Hf O O O Hf O Hf O O O O O O O O Hf O O O O O O Hf Hf Hf O Hf O O O O Sm O O Sm O Sm Zr Sm Zr Sm O O O O O O Sm O O O O", "tags": "111000101110100101011000000101000111100011001001010100101011011010010101222211222112211111121122212121211122111121112212211112222212212122211122111111111111111111111", "positions_angstrom": [[9.804, 6.368, 10.592], [9.048, 5.246, 9.688], [4.543, 10.045, 10.03], [1.648, 9.165, 5.466], [3.771, 7.743, 5.088], [7.476, 1.032, 5.729], [3.319, 5.914, 12.751], [8.667, 5.42, 8.142], [4.401, 1.563, 13.857], [2.478, 5.139, 13.915], [5.914, 3.751, 10.971], [5.131, 8.196, 5.875], [0.111, 10.539, 12.703], [7.151, 5.95, 8.022], [3.136, 3.356, 7.031], [7.094, 7.391, 11.99], [9.757, 3.975, 6.12], [9.861, 5.73, 12.074], [4.71, 3.02, 7.003], [2.504, 5.2, 11.47], [2.017, 4.484, 9.077], [0.182, 9.459, 6.082], [2.316, 7.725, 5.784], [6.136, 0.165, 7.751], [9.752, 8.157, 5.745], [8.655, 4.036, 7.308], [6.038, 0.501, 6.192], [2.273, 0.04, 11.433], [9.465, 2.635, 5.314], [2.19, 5.819, 9.994], [4.958, 1.707, 6.065], [1.26, 6.576, 5.365], [10.224, 6.617, 5.93], [3.844, 0.443, 11.207], [0.13, 1.943, 15.428], [5.393, 2.512, 10.097], [9.962, 8.24, 13.526], [5.891, 5.716, 7.033], [1.317, 1.88, 8.333], [0.708, 3.971, 6.837], [6.037, 10.371, 9.354], [5.786, 4.145, 12.567], [0.189, 0.71, 8.492], [9.818, 6.382, 7.501], [8.206, 9.745, 11.999], [0.458, 9.828, 7.658], [9.933, 0.17, 5.366], [6.445, 1.26, 10.121], [9.016, 1.282, 6.082], [6.154, 7.654, 20.197], [6.062, 6.858, 5.859], [0.025, 0.389, 10.054], [9.345, 1.273, 7.703], [4.539, 5.926, 7.925], [3.294, 7.003, 9.713], [2.402, 7.455, 7.394], [9.114, 7.815, 10.419], [9.585, 5.311, 5.192], [0.797, 0.816, 11.421], [3.078, 7.483, 12.731], [4.741, 8.423, 7.446], [4.886, 2.968, 13.255], [9.278, 9.669, 13.185], [5.104, 2.772, 8.548], [7.759, 8.478, 11.045], [5.697, 9.625, 5.369], [1.774, 3.389, 7.902], [0.802, 6.604, 10.054], [5.662, 4.224, 6.434], [2.145, 9.244, 19.174], [3.788, 7.325, 8.201], [6.965, 9.132, 9.783], [4.49, 4.638, 23.355], [7.99, 9.89, 23.373], [6.24, 1.973, 22.258], [7.99, 0.858, 21.981], [2.949, 6.939, 20.199], [8.743, 10.06, 19.48], [6.242, 8.596, 23.742], [4.491, 3.385, 21.77], [7.994, 8.639, 21.788], [4.518, 0.361, 12.713], [2.301, 4.579, 19.631], [6.238, 5.785, 23.788], [6.237, 0.539, 23.794], [3.725, 1.209, 17.374], [6.297, 1.826, 20.221], [1.868, 8.605, 17.085], [4.29, 8.278, 19.304], [5.161, 2.958, 16.694], [4.75, 6.342, 18.311], [4.49, 0.857, 21.973], [6.514, 6.394, 17.152], [1.013, 6.227, 19.681], [4.49, 9.892, 23.37], [0.99, 0.859, 21.974], [0.99, 4.639, 23.36], [8.127, 4.778, 19.942], [4.492, 8.637, 21.786], [4.473, 1.477, 19.336], [7.988, 4.637, 23.358], [3.292, 3.561, 16.165], [2.74, 0.542, 23.791], [8.263, 3.356, 18.631], [10.428, 9.292, 17.667], [4.602, 3.443, 18.622], [2.742, 7.228, 22.267], [9.736, 3.346, 23.733], [8.027, 6.231, 18.501], [6.868, 8.469, 17.775], [4.348, 5.041, 19.814], [0.436, 10.282, 19.378], [9.743, 8.598, 23.744], [7.947, 8.2, 19.473], [9.771, 7.337, 20.15], [6.545, 4.386, 16.583], [7.991, 6.113, 21.975], [9.739, 1.976, 22.262], [1.267, 6.756, 17.832], [9.742, 7.229, 22.268], [2.742, 5.786, 23.788], [0.993, 1.19, 18.109], [0.771, 3.631, 17.429], [9.917, 1.754, 20.098], [2.632, 1.884, 20.126], [2.741, 3.346, 23.726], [0.985, 3.386, 21.776], [9.741, 0.541, 23.795], [2.74, 1.975, 22.256], [7.99, 3.386, 21.773], [1.525, 10.19, 15.782], [9.74, 5.786, 23.788], [0.992, 6.11, 21.974], [5.045, 10.083, 19.164], [0.99, 8.636, 21.786], [7.918, 1.427, 19.063], [0.99, 9.892, 23.369], [6.241, 7.228, 22.266], [6.239, 3.344, 23.727], [0.98, 3.027, 19.388], [1.847, 7.559, 15.406], [6.234, 4.893, 20.325], [4.491, 6.111, 21.969], [2.74, 8.598, 23.74], [1.742, 8.905, 13.634], [4.867, 5.484, 12.707], [6.938, 7.025, 15.424], [9.177, 3.446, 16.425], [10.224, 4.675, 19.844], [8.132, 6.366, 13.635], [2.091, 1.868, 16.261], [1.701, 5.355, 16.026], [9.948, 0.164, 16.108], [0.682, 4.152, 12.91], [10.207, 4.831, 14.955], [6.218, 1.502, 17.766], [5.355, 1.354, 15.18], [8.728, 10.266, 14.589], [2.863, 1.528, 14.365], [3.895, 8.603, 17.278], [5.541, 10.076, 16.768], [0.828, 2.364, 11.674], [3.969, 1.982, 10.723], [8.68, 1.215, 17.169], [7.193, 4.367, 13.277]]}, "notes_on_the_results": {"known_limit": "Where our DFT code holds a lanthanide's 4f shell in the core, it uses pslibrary's PAW files with an added f projector. That projector was set by agreement with VASP, so a repeat in VASP isn't wholly independent. "}, "run_times": ["melt and quench of 2 cells with the learned potential PET-MAD, 64 runs (165 atoms): 2,221 to 6,675 s each on 4 vCPUs (AMD EPYC, Intel Xeon).", "r²SCAN relaxation in our DFT code, 128 runs (165 atoms): 161 to 1,222 s each on 16 vCPUs (AMD EPYC, Intel Xeon).", "HSE06 single point in our DFT code, 4 runs (165 atoms): 526 to 1,057 s each on 16 vCPUs (AMD EPYC, Intel Xeon)."]}